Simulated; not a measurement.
{"formula": "K3AgMg2Cl9", "space_group": "C2/m", "property": "effective masses", "method": {"name": "r²SCAN+rVV10 without spin–orbit coupling or phonons, as the bare bands' conductivity masses, averaged over each edge's carriers at 300 K", "program": "The DFT code and BoltzTraP2 26.3.1", "known_error": "We have no test on magnets, whose masses depend strongly on the functional."}, "notes": ["A carrier's mass is the harmonic mean over directions.", "The distance to the next band is the least at one k-point, among the states within 0.1 eV of the edge.", "The moments are held in their order, which a real crystal may have lost at 300 K. Another order, even of nearly the same energy, can halve or double a heavy mass.", "Values are capped at 50 mₑ. A heavier mass is only rough, and the interpolation's noise can make it far too light.", "The magnetic cell is 4 times as large as the crystal's primitive cell. That folds the bands, so the next band can be the same one, brought from another wavevector.", "The remaining notes are on the crystal's structure and ground state.", "Without a U, the gap in r²SCAN+rVV10 of a compound with moments on an open d shell can be several times too narrow.", "r²SCAN+rVV10 can choose the wrong magnetic order, or give one to a crystal that really has none."], "caution": "Some of these results are doubtful; see the notes after them.", "values": {"electron_mass_mₑ": 1.7, "electron_masses_by_direction_mₑ": {"along b": 1.0, "at 5° from the normal to the ab plane": 1.7, "at 5° from a": 7.4}, "electron_density_of_states_mass_mₑ": 1.2, "effective_density_of_conduction_states_at_300_K_per_cm3": 3.5e+19, "distance_to_the_next_conduction_band_of_its_spin_eV": 0.17, "hole_mass_mₑ": 2.2, "hole_masses_by_direction_mₑ": {"along b": 0.73, "along c": "over 50", "normal to the bc plane": "over 50"}, "hole_density_of_states_mass_mₑ": 4.1, "effective_density_of_valence_states_at_300_K_per_cm3": 2.1e+20, "distance_to_the_next_valence_band_of_its_spin_eV": 0.0}, "structure": {"cell": {"a": 12.199, "b": 7.038, "c": 8.643, "beta": 92.31}, "sites": [["K", "2a", 0, 0, 0], ["K", "4i", 0.3405, 0, 0.3268], ["Ag", "2c", 0, 0, 0.5], ["Mg", "4i", 0.3297, 0, 0.8334], ["Cl", "2b", 0, 0.5, 0], ["Cl", "4e", 0.25, 0.25, 0], ["Cl", "4i", 0.1362, 0, 0.7076], ["Cl", "8j", 0.113, 0.2578, 0.3478]], "relaxed_in": "r²SCAN+rVV10", "starting_structure": "a calculated one from the Alexandria database"}, "ground_state": {"method": "r²SCAN+rVV10", "program": "dft", "energy_above_hull_meV_per_atom": 59, "magnetic_order": "antiferromagnetic"}, "notes_on_the_results": {"notes": ["Holes: 0.73 mₑ along b, 71 along c and 540 normal to the bc plane, with a harmonic mean of 2.16. Their density-of-states mass, with all bands and valleys, is 4.08 mₑ. At the edge's own wavevector, the next band of its spin lies 0.04 eV lower. Among the states within 0.1 eV of the edge, that vertical distance falls to zero.", "The gap of these bands, 0.15 eV, is well under HSE06's, 0.96, so their edges may be other states than the real ones, or have other shapes.", "The remaining notes are on the crystal's structure and ground state.", "The crystal's relaxation began in space group P-3m1 with 15 atoms in the primitive cell, and didn't keep that symmetry.", "Against the structure on which the magnetic orders were first compared, the lowest one's relaxation strains the crystal by up to 2.2% and shifts atoms by up to 0.55 Å."]}, "run_times": {"this_property": ["r²SCAN+rVV10 single point with band energies, 8 runs (60 atoms, 72 k-points, spin-polarised): from 3.0 min (bands at 108 k-points) to 10 min (bands at 160 k-points) on 16 vCPUs, summing to 53 min.", "BoltzTraP2, band interpolation and Boltzmann transport (60 atoms, 18 bands, 361 irreducible k-points): 4 s on 4 vCPUs (AMD EPYC).", "Together these used 14 vCPU-hours."]}}